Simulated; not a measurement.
{"formula": "Ca2YbCu2O4Br2", "space_group": "I4/mmm", "property": "magnetic ground state among collinear orders", "method": {"name": "r²SCAN+U+rVV10 (U = 3 eV on Cu)", "program": "dft", "known_error": "It can choose the wrong order, or give one to a crystal that really has none, and on three antiferromagnets of divalent Cu in our tests, r²SCAN with a U made the strongest coupling 1.3 to 1.9 times the measured one."}, "notes": ["The moments are spins alone, and a site's is that within a sphere whose radius is about 0.4 of its atom's shortest bond.", "The values with spin–orbit coupling rest on a further run, with no atom moved and the spins started along c. All the others leave it out.", "r²SCAN binds trivalent Yb too weakly, by about 0.6 eV for each Yb atom beyond its usual error, and divalent YbCl₂ by 0.4, in our tests against measurement. It also puts Yb's filled 4f levels too high, which narrows the gap of a compound of divalent Yb or closes it."], "caution": "Some of these results are doubtful; see the notes after them.", "structure": {"cell": {"a": 3.882, "c": 22.934}, "sites": [["Ca", "4e", 0, 0, 0.1338], ["Yb", "2a", 0, 0, 0], ["Cu", "4e", 0, 0, 0.4362], ["O", "8g", 0, 0.5, 0.065], ["Br", "4e", 0, 0, 0.3068]], "relaxed_in": "r²SCAN+U+rVV10 (U = 3 eV on Cu)", "starting_structure": "a calculated one from the Open Quantum Materials Database"}, "values": {"magnetic_order": "antiferromagnetic", "kind_of_order_is_decided_in_this_method": true, "net_moment_μB_per_formula_unit": 0.0, "site_moments_μB": {"Yb": [0.61, -0.61], "Cu": [0.36, -0.36], "O": [0.08, -0.08, 0.0]}, "with_spin_orbit": {"sizes_of_spin_moments_μB": {"Yb": 0.55, "Cu": 0.34}}, "without_it_on_the_same_k_points": {"sizes_of_spin_moments_μB": {"Yb": 0.63, "Cu": 0.35}}, "list_of_orders": [{"order": "the ground state's order (spins opposed in all of the Cu–Cu pairs at 2.92 Å and half at 3.88 Å)", "energy_meV_per_magnetic_atom": -25}, {"order": "spins opposed in none of the Cu–Cu pairs at 2.92 Å and half at 3.88 Å", "energy_meV_per_magnetic_atom": -24}, {"order": "spins opposed in none of the Cu–Cu pairs at 2.92 Å and all at 3.88 Å", "energy_meV_per_magnetic_atom": -15.7}, {"order": "spins opposed in all of the Cu–Cu pairs at 2.92 Å and all at 3.88 Å", "energy_meV_per_magnetic_atom": -14.4}, {"order": "parallel spins (0.1 μB on Cu)", "energy_meV_per_magnetic_atom": 0}]}, "ground_state": {"method": "r²SCAN+U+rVV10", "program": "dft", "energy_above_hull_meV_per_atom": 79}, "notes_on_the_results": {"notes": ["By their coarse meshes of k-points, the list's energies can be several meV off.", "Cu spins are opposed in all of the Cu–Cu pairs at 2.93 Å and in half at 3.88 Å. Yb spins are opposed in half of the Yb–Yb pairs at 3.88 Å and in all at 5.49 Å. The pairs of Cu spins that O bridges at over 140° are Cu–O–Cu at 3.88 Å (178°), half opposed.", "This is the lowest state found from 14 collinear starts. The list's distances and energies, per Yb or Cu atom, are from rougher runs with fewer k-points, on the structure relaxed from parallel spins. With the two compared states relaxed and with the full k-points, this state lies 22 meV per Yb or Cu atom below parallel spins. The list leaves out further states, from +0.5 up.", "The electrons with a U may settle in several states, and this is the lowest that a search found in this cell.", "The crystal comes out as a metal with its U, which suits insulators: a U favours moments, and an order of charges or orbitals that would open a gap can be missed."]}}